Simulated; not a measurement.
{"formula": "Ca2Ge", "space_group": "Pnma", "property": "point defect", "of": {"defect": "C on Ge's site"}, "method": {"name": "HSE06 supercell at one k-point, with the atoms held where r²SCAN left them after a search in PBEsol, and corrected for its size", "program": "VASP 6.6.1, with our DFT code for the band gap and the permittivities, and pydefect 0.10.1 for the correction", "known_error": "This sort of defect wasn't checked systematically, but donors' levels deeper than 0.1 eV were 0.3 eV from measured ones on average, and anion vacancies' 0.5 eV."}, "notes": ["Charges from +2 to −2 were calculated, in a supercell of 48 atoms whose images lie 11.8 Å apart. There, at one mean-value k-point, away from Γ, VASP relaxed 19 defect structures with PBEsol, and then, with r²SCAN, the best at each charge that the defect held. A relaxation stops, often at its first step in the second functional, once it is predicted to gain under 4 meV more in the first or 8 meV in the second, and that gain is counted. One that runs out of steps may have up to 50 meV left. The size correction (after Kumagai and Oba) uses a static permittivity of 23 to 27 by axis.", "VASP then ran HSE06 on one of the defect's structures and on the perfect cell, with the atoms held. Those are the states that were stable in r²SCAN or might become so, and the hybrid hasn't tested any other charge. The valence-band top is the perfect cell's highest level, moved by r²SCAN's step from its k-point to the true top, and the gap of 0.7 eV is HSE06's by our DFT code.", "An electron that might trap itself beside it wasn't sought. Only the nearest neighbours are listed, so longer bonds may be left out."], "caution": "Some of these results are doubtful; see the notes after them.", "values": {"host_band_gap_eV": 0.74, "stable_charges": [0], "transition_levels": []}, "structure": {"cell": {"a": 7.654, "b": 4.832, "c": 9.015}, "sites": [["Ca", "4c", 0.0188, 0.25, 0.1768], ["Ca", "4c", 0.1531, 0.25, 0.5757], ["Ge", "4c", 0.2536, 0.25, 0.8966]], "relaxed_in": "r²SCAN", "starting_structure": "a calculated one from the Materials Project"}, "ground_state": {"method": "r²SCAN", "program": "our DFT code", "energy_above_hull_meV_per_atom": 0, "magnetic_order": "none"}, "notes_on_the_results": {"notes": ["The defect is neutral at every Fermi level, with no level found in the gap. No positive state was found to be stable in the gap. No negative state was found to be stable in the gap.", "Counting from the valence-band top, the study from r²SCAN's energies, in the same gap, has no level in the gap.", "At a charge of 0, it has 5 Ca at 2.55 to 2.64 Å, where Ge had 9 Ca at 2.99 to 3.58 Å (of which 4 Ca are now 3.60 to 3.99 Å away), and lies 0.4 Å off the site, and one Ca atom has moved 0.7 Å towards the defect's site.", "Another form of this crystal is 1 meV per atom lower, so this one may be unstable to a distortion that this supercell can't hold.", "The remaining notes are on the crystal's structure and ground state.", "At its size, the gap in r²SCAN is typically 20 to 40% too narrow, by our tests, and can be under half the real one."]}, "run_times": {"this_property": ["Our DFT code, r²SCAN single point (12 atoms, 45 k-points): 9 s on 4 vCPUs (AMD EPYC).", "Our DFT code, HSE06 single point with band energies (12 atoms, 54 k-points, bands at 3 k-points): 2.9 min on 16 vCPUs (AMD EPYC).", "Our DFT code, r²SCAN single point with band energies (12 atoms, 72 k-points, bands at 4 k-points): 10 s on 4 vCPUs (AMD EPYC).", "Our DFT code, r²SCAN DFPT Γ-point phonons, permittivity and Born charges with their ground state (12 atoms, 120 k-points, further k-points of its own for the field's response): 1.8 min on 16 vCPUs (AMD EPYC).", "pydefect, finite-size charge corrections, 17 runs: 2 s each on 4 vCPUs (AMD EPYC), summing to 34 s.", "Its runs, timed or not, include those on the perfect crystal, and the semilocal search for the defect's structures."]}}